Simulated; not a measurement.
{"formula": "Tl2SrSe2", "space_group": "R-3m", "property": "orbital make-up of the electronic states", "method": {"name": "r²SCAN+rVV10, with Löwdin's projections of the states", "program": "our DFT code", "known_error": "In our tests on 61 crystals, our DFT code and VASP agreed within 0.05 eV on a centre and 1 point on a share nine times in ten, but another choice of orbitals often changes a share by 10 to 60% of itself, and typically moves a centre by 0.1 eV, or by 0.3 for an early metal's d and 0.7 for a metal's p."}, "notes": ["Our DFT code projects the states on free atoms' orbitals, made orthogonal by Löwdin's method, and our own script averages over energy, so counts and shares are approximate.", "A shell's centre is the mean energy of the middle 80% of its filled states, over all its element's atoms, and its marks are the means around their 10% and 90% points. Its count includes its share of the bonds, so a formally empty shell has one too.", "Energies are from the valence-band top, and states are counted down to −17 eV. A shell may have gaps between its marks, so its centre is a mean and needn't be a level. Weight in a distant band can pull a mark far out, and the centre too.", "The shares of the highest filled and the lowest empty state are means over any states that are degenerate with them. Those within 0.3 eV can differ, since a flatter band nearby can outweigh that state.", "The rest of the states lies in shells that aren't named, such as most elements' outer s, or in no orbital, as between the atoms. Most metals' empty p shells aren't projected on, so their neighbours' counts and shares take in part of that weight.", "The empty d shell of Sr is projected on for the shares, and not for the counts.", "The d shell of Sr is wide enough to take in part of the neighbours' states, so its weight in the filled states can be too high.", "These states are calculated without spin–orbit coupling, which would split Se 4p and Tl 6p.", "The remaining notes are on the crystal's structure and ground state.", "The gap in r²SCAN+rVV10 is typically 20 to 30% too narrow, by our tests.", "With spin–orbit coupling a gap in r²SCAN+rVV10 is usually too narrow, so it needn't be nearer the real one than the gap without."], "values": {"filled_shells": {"Tl 6s": {"electrons_per_atom": 1.7, "centre_eV": -5.24, "lower_mark_eV": -6.9, "upper_mark_eV": -1.3}, "Tl 6p": {"electrons_per_atom": 1.2, "centre_eV": null, "lower_mark_eV": null, "upper_mark_eV": -1.7}, "Se 4p": {"electrons_per_atom": 4.9, "centre_eV": -2.28, "lower_mark_eV": -4.4, "upper_mark_eV": -1.3}}, "shares_within_0.3_eV_of_the_valence_band_top_percent": {"Se 4p": 67, "Tl 6s": 25, "Sr 4d": 3, "Tl 6p": 2, "the rest": 3}, "shares_within_0.3_eV_of_the_conduction_band_bottom_percent": {"Tl 6p": 56, "Se 4p": 15, "Tl 6s": 9, "Sr 4d": 5, "the rest": 16}, "shares_of_the_highest_filled_state_percent": {"Se 4p": 71, "Tl 6s": 24, "Tl 6p": 1, "the rest": 3}, "shares_of_the_lowest_empty_state_percent": {"Tl 6p": 54, "Se 4p": 12, "Tl 6s": 10, "Sr 4d": 5, "the rest": 19}}, "structure": {"cell": {"a": 4.404, "c": 27.998}, "sites": [["Tl", "6c", 0, 0, 0.2097], ["Sr", "3a", 0, 0, 0], ["Se", "6c", 0, 0, 0.3972]], "relaxed_in": "r²SCAN+rVV10", "starting_structure": "a calculated one from the Alexandria database"}, "ground_state": {"method": "r²SCAN+rVV10", "program": "our DFT code", "energy_above_hull_meV_per_atom": 9, "magnetic_order": "none"}, "notes_on_the_results": {"notes": ["Part of Tl 6p lies far down, among the s bands, which pull its lower mark down to −11.7 eV, and can pull its centre too, which comes out at −3.95 eV, so neither is given as a value."]}, "run_times": {"this_property": ["Our DFT code, r²SCAN+rVV10 single point with density of states, 2 runs (5 atoms, 7×7×7 k-mesh, 15×15×15 k-mesh for the density of states): 22 to 36 s each on 16 vCPUs (Intel Xeon).", "Of these, the runs added for the analysis of the shells (methods run: r²SCAN+rVV10) used 9.6 vCPU-minutes.", "Of these, the runs added for the analysis of the band edges (methods run: r²SCAN+rVV10) used 5.9 vCPU-minutes.", "A calculation may also rest on runs that weren't added for it."]}}